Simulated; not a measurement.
{"formula": "CsBiHgCl6", "space_group": "P312", "property": "refractive index and optical absorption", "method": {"name": "r²SCAN+rVV10 by independent particles, moved to HSE06's gap, without excitons, local fields, phonons or spin–orbit coupling", "program": "dft", "known_error": "In our tests on 54 crystals with direct gaps over 1.2 eV, it missed the refractive index measured below the gap by 3% on average, while Abbe numbers were about a quarter too high, and absorption near the edge was often only half the measured."}, "notes": ["If p, d or f levels of Bi and Hg form a band edge, spin–orbit coupling mixes them, which can brighten a weak or forbidden transition, though not one that parity forbids, and can shrink the spread between polarisations.", "The onsets share the error of HSE06's gap. In our tests on 56 compounds of Tl, Pb or Bi, HSE06 without spin–orbit coupling missed the measured gap by 0.5 eV on average, and was usually too wide."], "caution": "Some of these results are doubtful; see the notes after them.", "structure": {"cell": {"a": 7.022, "c": 7.468}, "sites": [["Cs", "1a", 0, 0, 0], ["Bi", "1d", "1/3", "2/3", 0.5], ["Hg", "1f", "2/3", "1/3", 0.5], ["Cl", "6l", 0.3813, 0.0045, 0.7103]], "relaxed_in": "r²SCAN+rVV10", "starting_structure": "a calculated one from the Alexandria database"}, "values": {"refractive_index_at_long_wavelengths": 1.81, "electronic_permittivity": 3.29, "refractive_index_at_589_nm": 1.86, "refractive_index_at_589_nm_by_polarisation": {"across c": 1.87, "along c": 1.85}, "birefringence_at_long_wavelengths": 0.015, "birefringence_at_589_nm": 0.018, "abbe_number": 23, "onset_of_direct_absorption_at_1_per_μm_eV": 4.37, "onset_above_band_gap_eV": 0.26, "onset_of_direct_absorption_at_10_per_μm_eV": 5.24, "direct_absorption_at_589_nm_per_μm": 0, "efficiency_of_an_ideal_solar_cell_0.5_μm_thick_by_direct_absorption_percent": 0.0}, "ground_state": {"method": "r²SCAN+rVV10", "program": "dft", "energy_above_hull_meV_per_atom": 53, "magnetic_order": "none"}, "notes_on_the_results": {"notes": ["Every transition is moved up by 0.76 eV, which makes the least direct gap 4.33 eV, as in HSE06. The band gap in HSE06 is 4.11 eV, and without phonons nothing is absorbed between the two.", "The transition across r²SCAN+rVV10's least direct gap, at Γ, is weak: its Kane energy 2|p|²/m is 0.02 eV, as a mean over polarisations (0.03 across c and 0.00 along c). That is summed over the 3 transitions within about 0.03 eV of the lowest. The first transition at that point whose mean Kane energy is 1 eV or more lies 0.70 eV higher.", "Some polarisation reaches 1 per μm at 4.36 eV, but from 4.73 to 5.01 eV none does, and only at 5.14 eV do they all. By axis, it is first reached at 4.36 eV across c and 5.14 eV along c. In between, the strongest absorption falls back to 0.00 per μm, at 4.95 eV.", "Up to 11 eV, the mean ε₂, smoothed by 0.1 eV, has peaks of 8.8 at 5.7 eV, 6.4 at 6.5 eV, 1.9 at 8.8 eV and 2.9 at 9.5 eV.", "Spin–orbit coupling, which is left out, narrows the least direct gap by 0.46 eV, and may move the onsets by as much.", "A weaker band lies below the main absorption, and the onset at 1 per μm may be either's.", "The remaining notes are on the crystal's structure and ground state.", "Spin–orbit coupling narrows the gap in r²SCAN+rVV10 little, if at all. In our tests on such compounds of Pb, Bi or Po, that gap was typically 20 to 30% narrower than HSE06's, which may itself be too wide."]}, "run_times": {"this_property": ["HSE06 single point with band energies (9 atoms, 3×3×3 k-mesh, bands at 5 k-points): 34 s on 16 vCPUs (Intel Xeon).", "r²SCAN+rVV10 single point with independent-particle optics (9 atoms, 4×4×4 k-mesh, 98 bands, k·p interpolation between the k-points): 62 s on 4 vCPUs (Intel Xeon).", "r²SCAN+rVV10 single point with independent-particle optics (9 atoms, 4×4×4 k-mesh, 1 k-point for the optics, 26 empty bands): 35 s on 4 vCPUs (Intel Xeon).", "Together these used 16 vCPU-minutes."]}}